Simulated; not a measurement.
{"title": "First ligand exchange, on hydroxylated monoclinic ZrO₂(-111), with 4.5 bridging OH per nm²: SiH₂Cl₂ binds at O–H and loses Cl as HCl", "sort": "first ligand exchange", "process": "Steps of this sort occur in a precursor's half-cycle of atomic layer deposition. These molecules and this surface are one of many combinations that were calculated for comparison, and need not be a working process.", "equation": "O–H* + SiH₂Cl₂ → O–SiH₂Cl* + HCl", "notation": "A star marks what is bound to the surface.", "surface": "hydroxylated monoclinic ZrO₂(-111), with 4.5 bridging OH per nm²", "molecules": ["SiH₂Cl₂, dichlorosilane (DCS)", "HCl, hydrogen chloride"], "series": [{"series": "on several surfaces: SiH₂Cl₂ binds at X–H and loses Cl as HCl", "what_changes": "the surface", "here": "hydroxylated monoclinic ZrO₂(-111), with 4.5 bridging OH per nm²"}, {"series": "on hydroxylated monoclinic ZrO₂(-111), with 4.5 bridging OH per nm²: SiH₂L₂ binds at O–H and loses L as HL", "what_changes": "the ligand L", "here": "Cl"}, {"series": "on hydroxylated monoclinic ZrO₂(-111), with 4.5 bridging OH per nm²: a precursor of Si binds at O–H and loses Cl as HCl", "what_changes": "the rest of the precursor", "here": "SiH₂Cl₂"}], "method": {"slab": "The slab was cut from the bulk crystal, with 3 trilayers, of which the lowest is held. Water was split on it, at places that were sought with the learned potential PET-MAD and ranked in r²SCAN+rVV10. Its back has the same ending, which is held too. The cell has r²SCAN+rVV10's own lattice constants. Every OH bridges two Zr, whereas half of those on the like face of HfO₂ are terminal, so the two differ in their sites as well as their cation. For this record DFT relaxed all but the 45 held atoms of the slab's 126 (Zr₃₆H₁₂O₇₈), in a periodic cell of 11.97 by 12.18 Å at 114° (1.33 nm²) that is 27.5 Å high.", "dft": "Plane-wave PAW DFT in our DFT code, with a cutoff of 540 eV (around which the plane waves fade out), the Γ point alone, Gaussian smearing of 0.01 eV and a dipole correction. Each gas is one molecule in a box, at the same cutoff. Structures were converged on r²SCAN+rVV10's own forces, to 0.03 eV/Å unless a doubt says otherwise, by our optimiser, in which a learned potential only chooses the next point. Each energy is then a single point with a search for lower electronic states, magnetic ones included. The values in HSE06-D3(BJ), rev-vdW-DF2, RPBE and ωB97M-V are such single points on r²SCAN+rVV10's structures, and not those methods' own minima or saddles. RPBE has no dispersion term, so can put a state that dispersion binds, as it does a large adsorbed molecule, far too high.", "search": "Paths were searched with the potential PET-MAD (PET-MAD-S 1.6, learned from r²SCAN without spin), with D3(BJ) added. From 12 choices of reacting atoms it relaxed 224 poses with the bonds half made, tried to climb from 34 of them to saddles, and drove the bonds from 20 other starts, and found 15 paths, repeats included. The choices were of these sorts: at an OH bonded to two Zr, with that group's own hydrogen; at an O atom bonded to three Zr, with the proton of a neighbour, an OH bonded to two Zr. A second learned potential made 172 further searches for saddles and relaxed 200 poses of the adsorbed gas. 6 of the lowest paths were then tried in DFT. The record gives one that runs downhill from the gas if there is one, and otherwise the lowest, preferring those without side reactions. Each saddle has a negative curvature in DFT, and was followed down on both sides. A lower path, or another reaction altogether, may exist. Any barrier between the gas and the path's start wasn't searched for in DFT.", "zero_point_terms": "They are harmonic, from the vibrations of 9 atoms at and around the reacting bonds, with all the others held. Each is for r²SCAN+rVV10's own states, and needn't suit a method whose value is between others. ", "warnings": "The optimiser's points go through the program's interface for dynamics, which can warn of a trajectory's energy whenever the search jumps to an unrelated structure. A real change of electronic state at a given structure shows against its single point, and is then listed as a doubt."}, "known_errors": ["This sort of step missed our check against measurements. Against 4 measured apparent activation energies, of silanes with silica's OH and of water with Al–CH₃, with zero-point terms added, r²SCAN+rVV10 was off by 0.27 eV on average (31% of their mean size), and too low in 2. On the same structures the error was 0.26 eV (30%) in HSE06-D3(BJ), 0.28 eV (33%) in rev-vdW-DF2, 0.48 eV (56%) in RPBE. Of 5 differences over 0.3 eV between those cases, r²SCAN+rVV10 had the right sign in 3, and was off by 0.45 eV (55%) on average. One reference was measured in supercritical CO₂, and one is our slope through two measured rates. No barrier of a metal precursor, or on a nitride, was checked. As a rough test of energies, one molecule's ligand exchanges in r²SCAN+rVV10 released this share of a whole cycle's measured heat, which includes the film's condensation: 72% for Al₂O₃.", "In 97 random steps of this kind, searched with one potential, a second search with twice the tries found a path more than 0.1 eV lower, or one with no barrier, in 16, where barriers averaged 0.9 eV. Three slower ones hadn't ended, and neither search can find a mechanism that wasn't among its routes.", "On our structures, mostly of non-metals, VASP's single points repeated 133 of r²SCAN+rVV10's barriers to 0.008 eV on average (1% of their mean size), and 159 reaction energies to 0.012 eV (1%). A finer k-mesh moved such values by under 0.01 eV on average (under 1%), and by 0.17 eV at most.", "Energies are electronic ones, extrapolated to no smearing, with no zero-point, thermal or entropy terms and no spin–orbit coupling. They hold for this slab and coverage, and the slab's size wasn't varied for this case."], "doubts": ["Some of these results are doubtful; see the notes after them."], "reacting_bonds": {"site_and_mechanism": "at an OH bonded to two Zr, with that group's own hydrogen", "bonds_to_form": ["H126–Cl131", "Si127–O118"], "bonds_to_break": ["O118–H126", "Si127–Cl131"]}, "outcome": "One saddle was found on the path. After that the atoms had to be dragged into the product's bonding, and fell out of it when they were let go, so the path's end is no minimum. The path's largest rise is from intermediate 1 to the products apart.", "values": [{"quantity": "barrier, for a part of the step", "definition": "The energy of the saddle less that of the adsorbed complex. The path itself starts 0.52 eV above the latter, and no barrier between those two was calculated.", "eV": {"r²SCAN+rVV10": 0.62, "HSE06-D3(BJ)": 0.7, "rev-vdW-DF2": 0.46, "RPBE": 0.26, "ωB97M-V": 0.6}, "agreement": "The slab's 4 methods with dispersion span 0.24 eV, or 39% of r²SCAN+rVV10's value.", "zero_point_term_to_add_eV": {"r²SCAN+rVV10": -0.05}}, {"quantity": "saddle's energy from the gas, for a part of the step", "definition": "The energy of the saddle less that of the reactants apart. It's negative where the saddle lies below the gas's level.", "eV": {"r²SCAN+rVV10": -1.23, "HSE06-D3(BJ)": -1.48, "rev-vdW-DF2": -1.04, "RPBE": -0.06, "ωB97M-V": -1.3}, "agreement": "The slab's 4 methods with dispersion agree on the sign, and span 0.44 eV, or 36% of r²SCAN+rVV10's value. RPBE, without dispersion, has the same sign as r²SCAN+rVV10.", "zero_point_term_to_add_eV": {"r²SCAN+rVV10": 0.02}}, {"quantity": "largest rise", "definition": "Each method's own largest rise from one state to a later one, between the reactants and the products, among the states that it calculated. In r²SCAN+rVV10 it's from intermediate 1 to the products apart.", "eV": {"r²SCAN+rVV10": 1.58, "HSE06-D3(BJ)": 1.61, "rev-vdW-DF2": 1.42, "RPBE": 0.84, "ωB97M-V": 1.59}, "agreement": "The slab's 4 methods with dispersion span 0.19 eV, or 12% of r²SCAN+rVV10's value.", "zero_point_term_to_add_eV": {"r²SCAN+rVV10": -0.15}}, {"quantity": "adsorption energy", "definition": "The energy of the adsorbed complex less that of the reactants apart. It's negative where the gas binds. In that state O118–Si127 formed already, though none of the step's bonds has parted. The value includes a change of the surface's own, in which Zr105–O118 parted. Only places near the reacting sites were searched.", "eV": {"r²SCAN+rVV10": -1.85, "HSE06-D3(BJ)": -2.18, "rev-vdW-DF2": -1.5, "RPBE": -0.32, "ωB97M-V": -1.9}, "agreement": "The slab's 4 methods with dispersion agree on the sign, and span 0.68 eV, or 37% of r²SCAN+rVV10's value. RPBE, without dispersion, has the same sign as r²SCAN+rVV10.", "zero_point_term_to_add_eV": {"r²SCAN+rVV10": 0.07}}, {"quantity": "reaction energy", "definition": "The energy of the products apart less that of the reactants apart. It's negative where the step releases energy. The surface after was relaxed from this path's end, and may not be in its lowest form.", "eV": {"r²SCAN+rVV10": -1.02, "HSE06-D3(BJ)": -1.35, "rev-vdW-DF2": -0.8, "RPBE": -0.1, "ωB97M-V": -1.06}, "agreement": "The slab's 4 methods with dispersion agree on the sign, and span 0.55 eV, or 54% of r²SCAN+rVV10's value. RPBE, without dispersion, has the same sign as r²SCAN+rVV10.", "zero_point_term_to_add_eV": {"r²SCAN+rVV10": -0.1}}], "notes": ["Where two minima follow each other on the path, the saddle between them wasn't located. They can differ in conformation or in bonding.", "A separate search over sites and conformers found no product of this equation alone that lies more than 0.05 eV below this path's.", "No rate is given, since the barrier or the vibrations that were calculated don't support one."], "states": {"about": "All of these are r²SCAN+rVV10's, unless a key names another method. An atom's number is its place in the cell, and a bonded neighbour is any atom within about 1.3 times the sum of the covalent radii, which at a saddle can be a mere contact. Energies count from the surface before the step, with any arriving gas far away. An imaginary wavenumber is from DFT's curvature along a direction that the optimiser's model gave, so its size is a lower limit. Stiff vibrations are the harmonic ones above 1300 cm⁻¹, of the atoms around the reacting bonds alone. A slab's gap and edges are those of the whole thin slab at its k-points, surface states and underside included, so they aren't the material's own. Where a molecule has no bound empty level, its LUMO is a state of its box. The dipole is the whole cell's, and is positive where its positive end is on top.", "in_order": [{"state": "the surface before the step", "is": "a minimum", "lengths_Å": {"O118–H126": 0.96}, "stiff_vibrations_per_cm": [3776], "bonded_neighbours_Å": {"O118": "H126 0.96, Zr98 2.19, Zr105 2.36", "H126": "O118 0.96"}, "bader_charges_e": {"O118": -1.26, "H126": 0.56}, "gap_eV": {"r²SCAN+rVV10": 4.43, "HSE06-D3(BJ)": 5.56}, "band_edges_from_the_vacuum_eV": {"r²SCAN+rVV10": {"highest_filled": -6.52, "lowest_empty": -2.09}, "HSE06-D3(BJ)": {"highest_filled": -7.22, "lowest_empty": -1.67}}, "dipole_e_Å": 0.0}, {"state": "the arriving gas", "is": "a molecule of SiH₂Cl₂", "lengths_Å": {"Si127–Cl131": 2.04}, "stiff_vibrations_per_cm": [2266, 2280], "bonded_neighbours_Å": {"Si127": "H128 1.47, H129 1.47, Cl130 2.04, Cl131 2.04", "Cl131": "Si127 2.04"}, "bader_charges_e": {"Si127": 2.91, "Cl131": -0.78}, "homo_lumo_gap_eV": {"r²SCAN+rVV10": 7.38, "HSE06-D3(BJ)": 8.02}}, {"state": "the adsorbed complex", "is": "a minimum off the path, the lowest that was found with the gas whole, which may lie at another site", "energy_eV": -1.85, "lengths_Å": {"Si127–Cl131": 2.37, "Si127–O118": 1.79, "Si127–O108": 1.8}, "stiff_vibrations_per_cm": [1728, 1985, 3822], "bonded_neighbours_Å": {"O108": "Si127 1.80, Zr102 2.23, Zr98 2.26, Zr105 2.31", "O118": "H126 0.96, Si127 1.79, Zr98 2.21", "Si127": "H129 1.51, H128 1.58, O118 1.79, O108 1.80, Cl130 2.14, Cl131 2.37", "Cl131": "Si127 2.37, Zr102 2.83"}, "bader_charges_e": {"O108": -1.49, "O118": -1.42, "Si127": 3.04, "Cl131": -0.75, "sum over the atoms from the gas": 0.1}, "gap_eV": {"r²SCAN+rVV10": 4.0, "HSE06-D3(BJ)": 5.0}, "dipole_e_Å": -0.76, "other_bonds_since_the_reactants": "Zr102–Cl131, Zr105–H128 and O108–Si127 formed, and Zr105–O118 parted"}, {"state": "the path's start", "is": "a minimum", "energy_eV": -1.33, "lengths_Å": {"H126–Cl131": 2.52, "Si127–O118": 1.71, "O118–H126": 0.97, "Si127–Cl131": 2.23}, "other_bonds_since_the_reactants": "Zr102–Cl130 formed, and Zr105–O118 parted"}, {"state": "the saddle", "is": "a saddle", "energy_eV": -1.23, "lengths_Å": {"H126–Cl131": 2.09, "Si127–O118": 1.69, "O118–H126": 0.99, "Si127–Cl131": 2.74}, "angles_deg": {"O118–H126–Cl131": 126, "Si127–Cl131–H126": 50, "H126–O118–Si127": 103, "Cl131–Si127–O118": 74}, "imaginary_wavenumber_per_cm": 101, "stiff_vibrations_per_cm": [2223, 2317, 3279], "bonded_neighbours_Å": {"O118": "H126 0.99, Si127 1.69, Zr98 2.37", "H126": "O118 0.99", "Si127": "H129 1.46, H128 1.47, O118 1.69, Cl130 2.15", "Cl131": "none"}, "bader_charges_e": {"O118": -1.48, "H126": 0.62, "Si127": 2.95, "Cl131": -0.76}, "gap_eV": {"r²SCAN+rVV10": 4.04, "HSE06-D3(BJ)": 5.03}, "dipole_e_Å": -0.58, "other_bonds_since_the_reactants": "Zr102–Cl130 formed, and Zr105–O118 parted"}, {"state": "intermediate 1", "is": "a minimum", "energy_eV": -2.6, "lengths_Å": {"H126–Cl131": 2.13, "Si127–O118": 1.71, "O118–H126": 0.99, "Si127–Cl131": 4.52}, "stiff_vibrations_per_cm": [1333, 1854, 2160, 3284], "bonded_neighbours_Å": {"O118": "H126 0.99, Si127 1.71, Zr98 2.23", "H126": "O118 0.99", "Si127": "H129 1.49, H128 1.56, O118 1.71, O108 1.74, Cl130 2.21", "Cl131": "Zr100 2.64"}, "bader_charges_e": {"O118": -1.47, "H126": 0.64, "Si127": 3.06, "Cl131": -0.75}, "gap_eV": {"r²SCAN+rVV10": 4.3, "HSE06-D3(BJ)": 5.32}, "dipole_e_Å": -0.52, "other_bonds_since_the_reactants": "Zr100–Cl131, Zr102–Cl130, Zr105–H128 and O108–Si127 formed, and Zr105–O118 parted"}, {"state": "the path's end", "is": "no minimum, but the point to which the atoms were dragged", "energy_eV": -1.26, "lengths_Å": {"H126–Cl131": 1.28, "Si127–O118": 1.63, "O118–H126": 2.7, "Si127–Cl131": 4.8}, "other_bonds_since_the_reactants": "Zr102–Cl130, Zr105–H128 and O108–Si127 formed, and Zr105–O118 parted"}, {"state": "the surface after the step", "is": "a minimum", "lengths_Å": {"Si127–O118": 1.63}, "stiff_vibrations_per_cm": [1389, 1715, 2188], "bonded_neighbours_Å": {"O118": "Si127 1.63, Zr98 2.05", "Si127": "H129 1.48, H128 1.61, O118 1.63, O108 1.72, Cl130 2.31"}, "bader_charges_e": {"O118": -1.5, "Si127": 3.06}, "gap_eV": {"r²SCAN+rVV10": 4.24, "HSE06-D3(BJ)": 5.2}, "band_edges_from_the_vacuum_eV": {"r²SCAN+rVV10": {"highest_filled": -6.89, "lowest_empty": -2.65}, "HSE06-D3(BJ)": {"highest_filled": -7.45, "lowest_empty": -2.25}}, "dipole_e_Å": -0.41, "other_bonds_since_the_reactants": "Zr102–Cl130, Zr105–H128 and O108–Si127 formed, and Zr105–O118 parted"}, {"state": "the leaving gas", "is": "a molecule of HCl", "lengths_Å": {"H126–Cl131": 1.28}, "stiff_vibrations_per_cm": [2970], "bonded_neighbours_Å": {"H126": "Cl131 1.28", "Cl131": "H126 1.28"}, "bader_charges_e": {"H126": 0.29, "Cl131": -0.29}, "homo_lumo_gap_eV": {"r²SCAN+rVV10": 7.77, "HSE06-D3(BJ)": 8.29}}]}, "structures": {"about": "Positions in Å of the reacting groups and the atoms that hold them, with the vacuum along +z. The slab is periodic in its plane, so two bonded atoms may be printed a cell apart. The minima and saddles are r²SCAN+rVV10's.", "the path's start": "Zr98 -3.59 9.45 14.24; Zr102 -1.09 7.03 14.51; Zr105 -0.56 11.01 14.65; O108 -1.56 9.15 14.82; O118 -3.59 8.95 16.54; H126 -4.45 9.32 16.80; Si127 -2.39 9.47 17.64; H128 -1.22 10.23 17.16; H129 -2.51 8.99 19.02; Cl130 -1.18 7.47 17.22; Cl131 -3.56 11.34 18.03", "the saddle": "Zr98 -3.60 9.44 14.24; Zr102 -1.08 7.02 14.46; Zr105 -0.56 11.01 14.65; O108 -1.57 9.13 14.88; O118 -3.62 8.83 16.53; H126 -4.36 9.41 16.85; Si127 -2.35 9.26 17.57; H128 -1.44 10.36 17.20; H129 -2.70 9.14 18.99; Cl130 -1.12 7.51 17.36; Cl131 -4.18 11.30 17.72", "the surface after the step": "Zr98 -3.68 9.45 14.40; Zr102 -1.04 6.93 14.47; Zr105 -0.52 11.10 14.71; O108 -1.38 9.04 15.12; O118 -3.46 9.27 16.43; Si127 -1.87 9.30 16.75; H128 -1.37 10.82 16.55; H129 -1.64 9.50 18.20; Cl130 -1.04 7.18 17.16"}, "notes_on_the_results": {"doubts": ["The path's start lies 0.52 eV above the adsorbed complex. No path up to it was converged, so a higher saddle may lie there. Or a much easier way may start from that complex."]}, "run_times": ["search for the step's paths with the learned potential PET-MAD and D3(BJ) (131 atoms): 10,949 s on 16 vCPUs (AMD EPYC).", "first guesses at the step's saddles with the learned potential PET-MAD and D3(BJ) (131 atoms): 477 s on 16 vCPUs (AMD EPYC).", "searches for saddles and their ends with a learned potential, and not DFT, 3 runs (131 atoms): 44 to 341 s each on one shared H100.", "turning groups about their bonds, with no energies: 3 s on 4 vCPUs (AMD EPYC).", "relaxations with a learned potential, and not DFT, 2 runs (129 to 131 atoms): 37 to 44 s each on one shared H100.", "checks of the proposed structures with the learned potential PET-MAD and D3(BJ), 2 runs (131 atoms): 43 to 616 s each on 8 vCPUs (AMD EPYC, Intel Xeon).", "r²SCAN+rVV10 relaxation in our DFT code, with the learned potential PET-MAD choosing the steps, 8 runs (126 to 131 atoms): 38 to 145 s each on 16 vCPUs (AMD EPYC, Intel Xeon).", "r²SCAN+rVV10 single point in our DFT code, with a search for lower electronic states, 12 runs (126 to 131 atoms): 76 to 243 s each on 16 vCPUs (AMD EPYC, AMD EPYC 9755, Intel Xeon, Intel Xeon 6975P-C).", "r²SCAN+rVV10 relaxation of a molecule in our DFT code, with the learned potential PET-MAD choosing the steps, 2 runs (2 to 5 atoms): 17 to 21 s each on 8 vCPUs (AMD EPYC, Intel Xeon).", "r²SCAN+rVV10 single point of a molecule in our DFT code, with a search for lower electronic states, 2 runs (2 to 5 atoms): 23 to 29 s each on 8 vCPUs (AMD EPYC, AMD EPYC 9755).", "r²SCAN+rVV10 search for saddles and their ends in our DFT code, with the learned potential PET-MAD choosing the steps, 2 runs (131 atoms): 7,809 to 8,148 s each on 16 vCPUs (Intel Xeon).", "search for the lowest product with the learned potential PET-MAD and D3(BJ) (131 atoms): 521 s on 16 vCPUs (AMD EPYC).", "rev-vdW-DF2 single point of a molecule in our DFT code, with a search for lower electronic states, 2 runs (2 to 5 atoms): 14 to 20 s each on 8 vCPUs (AMD EPYC, AMD EPYC 9755).", "RPBE single point of a molecule in our DFT code, with a search for lower electronic states, 2 runs (2 to 5 atoms): 7 to 8 s each on 8 vCPUs (AMD EPYC).", "HSE06-D3(BJ) single point of a molecule in our DFT code, with a search for lower electronic states, 2 runs (2 to 5 atoms): 11 to 29 s each on 8 vCPUs (AMD EPYC).", "ωB97M-V single point of a molecule in our DFT code, with a search for lower electronic states, 2 runs (2 to 5 atoms): 46 to 88 s each on 8 vCPUs (AMD EPYC, AMD EPYC 9755).", "rev-vdW-DF2 single point in our DFT code, with a search for lower electronic states (126 atoms): 55 s on 16 vCPUs (AMD EPYC).", "RPBE single point in our DFT code, with a search for lower electronic states (126 atoms): 30 s on 16 vCPUs (AMD EPYC).", "HSE06-D3(BJ) single point in our DFT code, with a search for lower electronic states (126 atoms): 22 s on one H200.", "ωB97M-V single point in our DFT code, with a search for lower electronic states (126 atoms): 45 s on one H200.", "rev-vdW-DF2 single points on 4 structures in our DFT code, with a search for lower electronic states (131 atoms): 327 s on 16 vCPUs (AMD EPYC).", "RPBE single points on 4 structures in our DFT code, with a search for lower electronic states (131 atoms): 141 s on 16 vCPUs (AMD EPYC).", "HSE06-D3(BJ) single points on 4 structures in our DFT code, with a search for lower electronic states (131 atoms): 70 s on one H100.", "ωB97M-V single points on 4 structures in our DFT code, with a search for lower electronic states (131 atoms): 199 s on one H100.", "r²SCAN+rVV10 force constants by finite differences in our DFT code, 5 runs (126 to 131 atoms): 178 to 610 s each on 16 vCPUs (AMD EPYC).", "r²SCAN+rVV10 force constants by finite differences in our DFT code, 2 runs (2 to 5 atoms): 24 to 102 s each on 8 vCPUs (AMD EPYC)."]}